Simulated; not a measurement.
{"formula": "Ba2Ag3ZnSb4", "space_group": "P-4m2", "property": "relaxed structure and formation energy", "method": {"name": "r²SCAN+rVV10", "program": "dft"}, "notes": ["A learned potential took the relaxation's first steps, and DFT finished it. No distortion of lower symmetry was looked for, except any that an order of spins or orbitals brings, so the crystal may be unstable against one.", "The values with spin–orbit coupling rest on a further run, with no atom moved. All the others leave it out.", "The hull is built from a list of measured and predicted phases of these elements, in the same method. Most of those were relaxed by a learned potential and then loosely by DFT, which in a few left the potential's cell as it was.", "In our tests the cohesive energies of 22 transition metals missed by 0.4 eV per atom on average, and a compound carries its elements' errors in proportion.", "The states at the Fermi level are averaged over about 0.1 eV.", "A label such as Ag1 counts that element's sites, in the structure's order.", "The formation energy is relative to bcc Ba, fcc Ag, hcp Zn and rhombohedral Sb.", "Our list of phases has no other structure of this formula, so none was compared."], "structure": {"cell": {"a": 4.832, "c": 11.423}, "sites": [["Ba", "2g", 0, 0.5, 0.2464], ["Ag", "1a", 0, 0, 0], ["Ag", "2g", 0, 0.5, 0.6327], ["Zn", "1b", 0.5, 0.5, 0], ["Sb", "1c", 0.5, 0.5, 0.5], ["Sb", "1d", 0, 0, 0.5], ["Sb", "2g", 0, 0.5, 0.8713]], "relaxed_in": "r²SCAN+rVV10", "before_relaxation": {"source": "a calculated one from the Alexandria database", "space_group": "P-4m2", "cell": {"a": 4.888, "c": 11.621}, "sites": [["Ba", "2g", 0, 0.5, 0.2468], ["Ag", "1a", 0, 0, 0], ["Ag", "2g", 0, 0.5, 0.6333], ["Zn", "1b", 0.5, 0.5, 0], ["Sb", "1c", 0.5, 0.5, 0.5], ["Sb", "1d", 0, 0, 0.5], ["Sb", "2g", 0, 0.5, 0.871]]}}, "values": {"formation_energy_eV_per_atom": -0.585, "energy_above_hull_meV_per_atom": 19, "cohesive_energy_eV_per_atom": 3.27, "band_gap_eV": 0.0, "states_at_fermi_level_per_eV_per_atom": 0.16, "unenhanced_sommerfeld_coefficient_mJ_per_K2_per_mol_of_atoms": 0.38, "density_g_per_cm3": 7.16, "volume_Å3_per_atom": 26.67, "magnetic_order": "none", "formation_energy_with_spin_orbit_eV_per_atom": -0.585, "band_gap_with_spin_orbit_eV": 0.0, "states_at_fermi_level_with_spin_orbit_per_eV_per_atom": 0.17, "dimensions_of_bonding": 3, "is_polar": false, "nearest_neighbours_Å": {"Ag–Sb": 2.73, "Zn–Sb": 2.83, "Ba–Sb": 3.67}, "neighbours": {"Ba": "8 Sb (4 at 3.67 and 4 at 3.77 Å), 6 Ag (4 at 3.69 and 2 at 3.71 Å) and 2 Zn at 3.71 Å [1 more Sb at 4.28 Å]", "Ag1": "4 Sb at 2.83 Å, 4 Zn at 3.42 Å and 4 Ba at 3.71 Å", "Ag2": "5 Sb (1 at 2.73 and 4 at 2.85 Å) and 4 Ba at 3.69 Å", "Zn": "4 Sb at 2.83 Å, 4 Ag at 3.42 Å and 4 Ba at 3.71 Å", "Sb1 and Sb2": "4 Ag at 2.85 Å, 4 Sb at 3.42 Å and 4 Ba at 3.77 Å [distorted cuboctahedron]", "Sb3": "3 Ag (1 at 2.73 and 2 at 2.83 Å), 2 Zn at 2.83 Å and 4 Ba at 3.67 Å [1 more Ba at 4.28 Å]"}, "lowest_mixture_of_other_formulas": [{"formula": "BaAg2Sb2", "space_group": "C2/m", "share_of_atoms": 0.75, "formation_energy_eV_per_atom": -0.583, "structure_is_from": "our own calculations"}, {"formula": "BaZn2Sb2", "space_group": "Pnma", "share_of_atoms": 0.25, "formation_energy_eV_per_atom": -0.667, "structure_is_from": "the Materials Project"}], "energy_above_that_mixture_meV_per_atom": 19}, "notes_on_the_results": {"notes": ["No lower state came from starting with parallel spins."], "on_the_method": {"known_error": "On compounds with a large volume per atom in our tests, it missed measured formation enthalpies by 0.06 eV per atom and volumes by 1.7% on average. Its competing phases and elements may have used any of our builds. Put on one zero, their energies agreed within 0.13 meV per atom in nine of ten, but about one magnetic run in fifty ended in another state."}}, "run_times": {"relaxation_and_ground_state": ["The learned potential PET-MAD, first guess at the structure, which DFT may not use (10 atoms): 15 s on 4 vCPUs (AMD EPYC).", "r²SCAN+rVV10 single point, 5 runs (10 atoms): from 12 s (150 k-points, light settings) to 28 s (150 k-points, spin-polarised, light settings) on 4 vCPUs (AMD EPYC), summing to 1.8 min.", "r²SCAN+rVV10 relaxation (10 atoms, 144 k-points, 5 steps): 12 s on 16 vCPUs (AMD EPYC).", "r²SCAN+rVV10 single point with band energies (10 atoms, 192 k-points, bands at 104 k-points): 18 s on 16 vCPUs (AMD EPYC).", "r²SCAN+rVV10 single point with density of states (10 atoms, 72 k-points, 576-point k-mesh for the density of states): 15 s on 16 vCPUs (AMD EPYC).", "r²SCAN+rVV10+SOC single point with density of states (10 atoms, 72 k-points, 576-point k-mesh for the density of states): 32 s on 16 vCPUs (AMD EPYC).", "Together these used 29 vCPU-minutes."]}}